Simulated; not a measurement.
{"material": "amorphous Si₀.₆Er₀.₄O₁.₈ on monolayer MoS₂", "family": "amorphous insulators on monolayer channels", "design": {"channel": "MoS2", "host": "Si", "guest": "Er", "share": 0.4, "nitrogen": 0}, "what": "one periodic stack of amorphous Si₀.₆Er₀.₄O₁.₈ and monolayer MoS₂, with two interfaces", "formula": "Er18Mo12H8O85S24Si27", "method": "A stack is periodic, with one perfect trigonal prismatic sheet of 12 formula units between the two faces of a film of the insulator. The film was melted and quenched alone by the learned potential PET-MAD, with every mass set to 25 u, and four hydrogens on each face, which extra anions balance (two H₂O in an oxide). Restraints kept it within 21 Å, the anions apart, and each hydrogen on an anion near its face. That potential, with D3's dispersion, laid the sheet on the film and set the stack's height. Then r²SCAN+rVV10 relaxed its atoms for up to about eight steps at Γ, and r²SCAN at one other k-point lined up the sheet and the film's middle by the potentials at their atoms. The insulator's edges are medians over 6 cells of the glass alone, which PET-MAD quenched and r²SCAN relaxed. They are from PBE0 with 1/ε∞ of exact exchange, in one snapshot of PET-MAD's zero-point and 300 K vibrations. The sheet is cut from the 2H crystal, as r²SCAN+rVV10 relaxes that. Its edges are the free sheet's in HSE06, each moved as spin–orbit coupling moves r²SCAN's. The code is our DFT code, but for the crystal, the spin–orbit shifts and the glass's ε∞, which are VASP's.", "check_against_measurements": {"summary": "This method failed its check, against 20 barriers for holes by photoemission on MoS₂ and WS₂ of one or more layers. A change of insulator was 1.31 eV off (root mean square), where 0.5 was allowed and predicting no change gives 1.28. The values were 1.0 eV off, and the worst, one each of TiO₂ and ZnO, 2.5 eV. Three changes of channel on silica were 0.95 eV off, against 0.57. Six conduction edges by internal photoemission were from 0.4 eV too low to 1.4 eV too high. These figures are from before hydrogen was tethered to the anions in the melt. The channel's gap, which the barrier for electrons subtracts, is unchecked, as are the density, the permittivity and the bonds.", "properties": {}}, "known_limit": "Where our DFT code holds a lanthanide's 4f shell in the core, it uses pslibrary's PAW files with an added f projector. That projector was set by agreement with VASP, so a repeat in VASP isn't wholly independent.", "caveats": ["The barriers rest on the dipoles of the film's faces, which the potential and the assumed amount of hydrogen set, and the standard errors leave that out. The potential feels no long-range field, and nothing keeps a film unpolarised. So a stack's barriers are for the film's middle, between faces whose own can differ by 2 eV. An insulator that is grown on a sheet may meet it quite differently, and its screening of the sheet's gap isn't included.", "A stack has a gap if r²SCAN gives it over 0.3 eV at its one k-point. The others are averaged in, and the mean is unsound if they are the majority.", "The learned potential treated Er as Y. DFT has Er with its 4f shell in the core, so the edges leave out any 4f levels.", "By our own rule, a cell is partly crystallised if its cations' strongest Bragg peak is over half a perfect crystal's. Glassy ones have 0.15 to 0.4 of it, and some lie between.", "The hybrid's gaps of these glasses can miss those of real films by about 2 eV either way. Silica's is 9.9 eV against a measured 8.9 (Afanas'ev and Stesmans, 2000).", "The quick quench leaves defects in some films, such as molecules of water, or silicon with under four anions."], "against_photoemission": "This very pair wasn't compared. In the check's SiO₂ on monolayer MoS₂, the insulator's conduction edge over the channel's valence edge is 1.41 eV above one group's measured value. In the check's SiO₂ on multilayer MoS₂, the insulator's conduction edge over the channel's valence edge is 0.97 eV above one group's measured value. This design may miss by another amount.", "this_stack": {"electron_barrier_ev": 2.502, "hole_barrier_ev": 2.888, "r2scan_gap_at_one_k_point_ev": 2.114}, "mean_of_all_stacks": {"electron_barrier_ev": 2.785, "hole_barrier_ev": 2.605, "percent_with_a_gap": 100.0}, "partly_crystallised": false, "strongest_bragg_peak_of_the_cations": 0.17, "closest_pair_across_without_hydrogen": {"atoms": "S–O", "angstrom": 2.8}, "hydrogens_on_no_anion": 0, "oxygens_with_two_or_more_hydrogens": 0, "silicons_with_under_four_anions": 0, "quench_ps": 14.1, "structure_from_learned_potential": {"lattice_angstrom": [[11.0, 0.0, 0.0], [-5.5, 9.526, 0.0], [0.0, 0.0, 27.756]], "sites_fractional": [["Mo", 0.1564, 0.6675, 0.0562], ["S", 0.8232, 0.3331, 0.0002], ["S", 0.8258, 0.3362, 0.1124], ["Mo", 0.3238, 0.0005, 0.0566], ["S", 0.991, 0.6669, 0.9995], ["S", 0.9899, 0.6672, 0.1119], ["Mo", 0.1574, 0.1667, 0.0552], ["S", 0.8239, 0.8339, 0.0001], ["S", 0.8245, 0.8329, 0.1119], ["Mo", 0.3237, 0.5014, 0.0555], ["S", 0.9895, 0.1667, 0.9997], ["S", 0.992, 0.1676, 0.1115], ["Mo", 0.4903, 0.8344, 0.0574], ["S", 0.1569, 0.5017, 0.9997], ["S", 0.1579, 0.5016, 0.1117], ["Mo", 0.4913, 0.3338, 0.0553], ["S", 0.1581, 0.9993, 0.9999], ["S", 0.1565, 0.0007, 0.1116], ["Mo", 0.6573, 0.6666, 0.0559], ["S", 0.3243, 0.3347, 0.9993], ["S", 0.3245, 0.335, 0.1108], ["Mo", 0.8245, 0.0001, 0.0564], ["S", 0.4907, 0.6701, 0.0009], ["S", 0.4903, 0.6658, 0.1124], ["Mo", 0.658, 0.168, 0.0569], ["S", 0.3239, 0.8343, 0.0014], ["S", 0.3225, 0.834, 0.1129], ["Mo", 0.8245, 0.5007, 0.0557], ["S", 0.4911, 0.1655, 0.0003], ["S", 0.4904, 0.1692, 0.1125], ["Mo", 0.9909, 0.833, 0.0557], ["S", 0.6579, 0.5008, 0.9994], ["S", 0.6573, 0.4999, 0.1115], ["Mo", 0.9908, 0.3344, 0.0559], ["S", 0.6575, 0.0005, 0.0017], ["S", 0.659, 0.0017, 0.1131], ["O", 0.158, 0.7363, 0.7163], ["O", 0.3078, 0.4443, 0.5461], ["O", 0.6171, 0.6037, 0.343], ["Si", 0.2355, 0.6645, 0.7465], ["O", 0.7482, 0.231, 0.8104], ["Er", 0.5482, 0.5719, 0.5141], ["Si", 0.3197, 0.6323, 0.3076], ["O", 0.1066, 0.5267, 0.7731], ["Si", 0.9648, 0.4958, 0.5095], ["Si", 0.8628, 0.6695, 0.8087], ["Er", 0.9735, 0.3793, 0.4132], ["O", 0.6197, 0.5863, 0.432], ["O", 0.3056, 0.3237, 0.8738], ["O", 0.2757, 0.191, 0.5675], ["O", 0.1472, 0.9644, 0.4461], ["O", 0.9019, 0.1037, 0.6453], ["O", 0.6043, 0.2967, 0.8726], ["O", 0.5157, 0.608, 0.8941], ["Er", 0.4058, 0.7084, 0.8591], ["Si", 0.8864, 0.4511, 0.316], ["O", 0.7663, 0.8716, 0.6982], ["Si", 0.7058, 0.603, 0.2955], ["O", 0.6111, 0.8069, 0.4975], ["O", 0.6659, 0.3092, 0.7184], ["Er", 0.968, 0.7701, 0.4767], ["O", 0.9885, 0.2272, 0.2951], ["Si", 0.2404, 0.4002, 0.8377], ["O", 0.4356, 0.2682, 0.687], ["O", 0.2606, 0.2174, 0.2164], ["O", 0.5793, 0.3186, 0.3938], ["O", 0.9642, 0.0041, 0.3484], ["O", 0.942, 0.4237, 0.2649], ["O", 0.6628, 0.8441, 0.3903], ["O", 0.9328, 0.7576, 0.69], ["O", 0.2331, 0.2802, 0.726], ["O", 0.6481, 0.5945, 0.6933], ["O", 0.7015, 0.1351, 0.8994], ["O", 0.7612, 0.6272, 0.8546], ["O", 0.8835, 0.4078, 0.8857], ["O", 0.8543, 0.7568, 0.3882], ["O", 0.2646, 0.7436, 0.3165], ["Si", 0.1402, 0.7354, 0.3497], ["Er", 0.8749, 0.3718, 0.7471], ["O", 0.7602, 0.109, 0.7214], ["O", 0.1987, 0.4983, 0.8674], ["Si", 0.9374, 0.8485, 0.3384], ["O", 0.2037, 0.4987, 0.277], ["Si", 0.9865, 0.7121, 0.5832], ["O", 0.5044, 0.3696, 0.7739], ["O", 0.1154, 0.2781, 0.8063], ["O", 0.9201, 0.5118, 0.6827], ["O", 0.3974, 0.9661, 0.4623], ["Si", 0.7868, 0.7387, 0.7114], ["O", 0.3333, 0.5666, 0.3588], ["O", 0.337, 0.627, 0.7164], ["Si", 0.055, 0.3697, 0.2595], ["Er", 0.7836, 0.0759, 0.3498], ["O", 0.0387, 0.2644, 0.5681], ["Si", 0.1405, 0.3495, 0.5242], ["Si", 0.2859, 0.4001, 0.3674], ["O", 0.8612, 0.526, 0.7912], ["O", 0.3315, 0.7868, 0.7866], ["O", 0.4357, 0.0953, 0.7575], ["O", 0.3016, 0.3266, 0.3205], ["Si", 0.0256, 0.6812, 0.6797], ["O", 0.466, 0.718, 0.2786], ["O", 0.3763, 0.3832, 0.4113], ["Er", 0.0488, 0.1037, 0.4271], ["Er", 0.5872, 0.2495, 0.5361], ["O", 0.3078, 0.3624, 0.6396], ["O", 0.8353, 0.3679, 0.5351], ["Si", 0.853, 0.0447, 0.6991], ["Si", 0.5125, 0.165, 0.3631], ["O", 0.8572, 0.1459, 0.4198], ["O", 0.0319, 0.6495, 0.5352], ["Si", 0.5648, 0.9919, 0.8806], ["O", 0.3825, 0.5093, 0.8072], ["O", 0.4611, 0.0404, 0.8532], ["O", 0.5339, 0.376, 0.4826], ["O", 0.7977, 0.7321, 0.7695], ["Si", 0.6826, 0.7092, 0.3891], ["O", 0.5119, 0.2, 0.3074], ["Si", 0.775, 0.8645, 0.5142], ["Er", 0.5999, 0.9785, 0.454], ["O", 0.8226, 0.9729, 0.5583], ["Er", 0.6948, 0.4337, 0.6467], ["Er", 0.4263, 0.3082, 0.2672], ["O", 0.9293, 0.5315, 0.4561], ["O", 0.5931, 0.5282, 0.2542], ["O", 0.8308, 0.77, 0.2929], ["O", 0.0288, 0.7683, 0.8216], ["O", 0.5925, 0.0781, 0.3781], ["O", 0.976, 0.0868, 0.7394], ["O", 0.0726, 0.3227, 0.2066], ["O", 0.5239, 0.431, 0.5791], ["Er", 0.5527, 0.4622, 0.8487], ["O", 0.1972, 0.7881, 0.4037], ["Er", 0.2526, 0.9373, 0.8123], ["O", 0.8316, 0.6, 0.5994], ["Si", 0.7462, 0.276, 0.8667], ["O", 0.3492, 0.0689, 0.3826], ["O", 0.0196, 0.5663, 0.3511], ["Si", 0.3531, 0.3503, 0.5837], ["Er", 0.0468, 0.5746, 0.8472], ["Er", 0.5912, 0.0312, 0.7739], ["O", 0.1263, 0.3236, 0.3876], ["O", 0.8919, 0.9289, 0.4711], ["O", 0.6593, 0.2467, 0.6066], ["O", 0.0947, 0.7341, 0.6265], ["Er", 0.0479, 0.0586, 0.5916], ["O", 0.2302, 0.7696, 0.8769], ["O", 0.6014, 0.9163, 0.8353], ["Si", 0.5288, 0.4068, 0.4259], ["O", 0.0726, 0.8277, 0.3302], ["O", 0.7852, 0.5136, 0.3067], ["O", 0.6527, 0.1016, 0.5179], ["O", 0.158, 0.0775, 0.6589], ["O", 0.1781, 0.0764, 0.7914], ["Er", 0.432, 0.5029, 0.7274], ["Si", 0.5096, 0.2554, 0.7385], ["O", 0.8338, 0.3139, 0.3491], ["O", 0.4863, 0.8656, 0.9173], ["O", 0.7681, 0.7108, 0.5202], ["Si", 0.2802, 0.9528, 0.4255], ["Si", 0.272, 0.2269, 0.6754], ["O", 0.1373, 0.2485, 0.4833], ["Er", 0.8058, 0.1679, 0.5805], ["Si", 0.1216, 0.1681, 0.7678], ["O", 0.09, 0.4554, 0.4987], ["O", 0.0206, 0.8601, 0.5585], ["H", 0.5055, 0.6631, 0.2658], ["H", 0.0521, 0.1914, 0.3006], ["H", 0.1386, 0.2863, 0.2053], ["H", 0.231, 0.1488, 0.1911], ["H", 0.5259, 0.1952, 0.866], ["H", 0.2608, 0.8063, 0.909], ["H", 0.6005, 0.6751, 0.9102], ["H", 0.2838, 0.3203, 0.9077]]}, "structure_after_r2scan": {"lattice_angstrom": [[11.0, 0.0, 0.0], [-5.5, 9.526, 0.0], [0.0, 0.0, 27.756]], "sites_fractional": [["Mo", 0.1007, 0.6847, 0.0545], ["S", 0.7667, 0.3505, 0.9983], ["S", 0.7686, 0.3523, 0.1113], ["Mo", 0.2675, 0.0179, 0.0546], ["S", 0.9343, 0.6843, 0.9979], ["S", 0.9342, 0.6846, 0.1107], ["Mo", 0.1007, 0.1847, 0.0543], ["S", 0.7667, 0.8511, 0.9982], ["S", 0.7673, 0.8503, 0.1108], ["Mo", 0.2671, 0.5179, 0.0545], ["S", 0.9334, 0.1844, 0.9981], ["S", 0.9344, 0.1848, 0.1106], ["Mo", 0.4345, 0.8511, 0.0553], ["S", 0.1004, 0.5181, 0.998], ["S", 0.1006, 0.5181, 0.1107], ["Mo", 0.4343, 0.3511, 0.0542], ["S", 0.1009, 0.0176, 0.9982], ["S", 0.1003, 0.0185, 0.1107], ["Mo", 0.6002, 0.6839, 0.0546], ["S", 0.2676, 0.3515, 0.9978], ["S", 0.2681, 0.3517, 0.1103], ["Mo", 0.7678, 0.018, 0.0549], ["S", 0.4333, 0.6845, 0.9988], ["S", 0.4338, 0.6834, 0.1111], ["Mo", 0.6017, 0.1852, 0.0554], ["S", 0.2689, 0.8515, 0.9985], ["S", 0.2668, 0.8512, 0.1111], ["Mo", 0.7677, 0.5178, 0.0545], ["S", 0.4351, 0.1839, 0.9983], ["S", 0.434, 0.1849, 0.1109], ["Mo", 0.9339, 0.8508, 0.0544], ["S", 0.6012, 0.5176, 0.9981], ["S", 0.6004, 0.5172, 0.1107], ["Mo", 0.9339, 0.3513, 0.0544], ["S", 0.6013, 0.0188, 0.0001], ["S", 0.6016, 0.0179, 0.1117], ["O", 0.1695, 0.7258, 0.7149], ["O", 0.3265, 0.4427, 0.545], ["O", 0.6364, 0.6005, 0.3454], ["Si", 0.244, 0.6514, 0.7454], ["O", 0.757, 0.2283, 0.8085], ["Er", 0.5678, 0.5708, 0.5151], ["Si", 0.3311, 0.6162, 0.3096], ["O", 0.1118, 0.5132, 0.7708], ["Si", 0.9881, 0.4994, 0.5083], ["Si", 0.8747, 0.6626, 0.8075], ["Er", 0.9971, 0.3726, 0.4148], ["O", 0.6363, 0.5861, 0.4338], ["O", 0.3276, 0.3304, 0.8747], ["O", 0.2805, 0.1882, 0.5669], ["O", 0.1624, 0.9569, 0.4469], ["O", 0.9133, 0.0988, 0.6445], ["O", 0.6183, 0.3027, 0.8704], ["O", 0.5345, 0.6174, 0.8904], ["Er", 0.4151, 0.7092, 0.859], ["Si", 0.9027, 0.442, 0.3193], ["O", 0.7815, 0.8685, 0.6984], ["Si", 0.7247, 0.5962, 0.2983], ["O", 0.6289, 0.8062, 0.4973], ["O", 0.6784, 0.3067, 0.7172], ["Er", 0.9822, 0.7676, 0.4763], ["O", 0.9879, 0.2042, 0.2969], ["Si", 0.2587, 0.3998, 0.837], ["O", 0.448, 0.2634, 0.6864], ["O", 0.2816, 0.2119, 0.2201], ["O", 0.5961, 0.3157, 0.3961], ["O", 0.9856, 0.9986, 0.3508], ["O", 0.9504, 0.4075, 0.2678], ["O", 0.6871, 0.8456, 0.3906], ["O", 0.9433, 0.7505, 0.6914], ["O", 0.2483, 0.2788, 0.7253], ["O", 0.6578, 0.5891, 0.6917], ["O", 0.7067, 0.1339, 0.8974], ["O", 0.7794, 0.6211, 0.8549], ["O", 0.8996, 0.4053, 0.8821], ["O", 0.8742, 0.7518, 0.3904], ["O", 0.2823, 0.7333, 0.3171], ["Si", 0.159, 0.7274, 0.3506], ["Er", 0.8836, 0.3662, 0.7459], ["O", 0.7719, 0.1044, 0.7212], ["O", 0.2138, 0.4987, 0.8648], ["Si", 0.9579, 0.8427, 0.3402], ["O", 0.2064, 0.4755, 0.2848], ["Si", 0.9961, 0.7102, 0.583], ["O", 0.5173, 0.3649, 0.7737], ["O", 0.1351, 0.2729, 0.8068], ["O", 0.9273, 0.5047, 0.682], ["O", 0.4129, 0.9562, 0.4635], ["Si", 0.7959, 0.7319, 0.7114], ["O", 0.3524, 0.561, 0.3621], ["O", 0.3465, 0.6142, 0.7159], ["Si", 0.0619, 0.3511, 0.263], ["Er", 0.7999, 0.0725, 0.3541], ["O", 0.0553, 0.2651, 0.5683], ["Si", 0.1583, 0.3494, 0.5243], ["Si", 0.3067, 0.3944, 0.3697], ["O", 0.8725, 0.5195, 0.7891], ["O", 0.3346, 0.7712, 0.7868], ["O", 0.4502, 0.0897, 0.7558], ["O", 0.3353, 0.3264, 0.3239], ["Si", 0.035, 0.6737, 0.6797], ["O", 0.4706, 0.6911, 0.277], ["O", 0.3927, 0.3793, 0.4158], ["Er", 0.0665, 0.0989, 0.4279], ["Er", 0.6278, 0.2659, 0.5367], ["O", 0.3246, 0.3614, 0.639], ["O", 0.8609, 0.369, 0.5341], ["Si", 0.8662, 0.0419, 0.6989], ["Si", 0.5317, 0.1618, 0.3658], ["O", 0.8805, 0.144, 0.4223], ["O", 0.0435, 0.6516, 0.5342], ["Si", 0.5694, 0.9905, 0.8789], ["O", 0.3998, 0.5077, 0.8057], ["O", 0.4676, 0.0379, 0.8503], ["O", 0.5602, 0.3802, 0.4847], ["O", 0.7979, 0.7181, 0.7696], ["Si", 0.7028, 0.7081, 0.3907], ["O", 0.5339, 0.1951, 0.3099], ["Si", 0.7929, 0.8639, 0.5137], ["Er", 0.6151, 0.9775, 0.4572], ["O", 0.8404, 0.9756, 0.5568], ["Er", 0.7097, 0.4315, 0.6476], ["Er", 0.4491, 0.3018, 0.2696], ["O", 0.9517, 0.5304, 0.4547], ["O", 0.6117, 0.5198, 0.2572], ["O", 0.85, 0.7627, 0.2952], ["O", 0.0422, 0.7626, 0.8169], ["O", 0.6128, 0.0767, 0.3823], ["O", 0.9908, 0.088, 0.7387], ["O", 0.0859, 0.3103, 0.21], ["O", 0.539, 0.4252, 0.5786], ["Er", 0.5691, 0.4683, 0.8473], ["O", 0.2164, 0.7824, 0.4043], ["Er", 0.2643, 0.9288, 0.8095], ["O", 0.8411, 0.5945, 0.5984], ["Si", 0.7574, 0.2759, 0.8649], ["O", 0.3681, 0.065, 0.3848], ["O", 0.0394, 0.5585, 0.3527], ["Si", 0.3683, 0.347, 0.583], ["Er", 0.0608, 0.5699, 0.8434], ["Er", 0.6067, 0.0325, 0.7737], ["O", 0.144, 0.3139, 0.387], ["O", 0.9109, 0.9263, 0.471], ["O", 0.6882, 0.2536, 0.6068], ["O", 0.1026, 0.7278, 0.6263], ["Er", 0.061, 0.0581, 0.5915], ["O", 0.2356, 0.7633, 0.8747], ["O", 0.6071, 0.9136, 0.834], ["Si", 0.5478, 0.4061, 0.428], ["O", 0.0922, 0.8208, 0.3311], ["O", 0.8024, 0.506, 0.3111], ["O", 0.673, 0.1057, 0.5185], ["O", 0.1689, 0.0764, 0.658], ["O", 0.1922, 0.0681, 0.788], ["Er", 0.4456, 0.4965, 0.7277], ["Si", 0.5221, 0.2508, 0.7378], ["O", 0.8537, 0.3071, 0.3536], ["O", 0.4882, 0.8644, 0.9156], ["O", 0.7848, 0.7094, 0.5198], ["Si", 0.2967, 0.9457, 0.4268], ["Si", 0.2854, 0.2249, 0.6746], ["O", 0.1462, 0.2466, 0.4826], ["Er", 0.8262, 0.1679, 0.5804], ["Si", 0.1373, 0.1644, 0.7669], ["O", 0.1153, 0.4616, 0.4994], ["O", 0.0313, 0.8598, 0.5596], ["H", 0.5117, 0.6355, 0.2661], ["H", 0.0443, 0.1597, 0.3022], ["H", 0.1577, 0.2814, 0.2079], ["H", 0.234, 0.1204, 0.2056], ["H", 0.5368, 0.2052, 0.8649], ["H", 0.2603, 0.8017, 0.9068], ["H", 0.6165, 0.683, 0.9083], ["H", 0.3039, 0.3285, 0.9085]]}, "definitions": "The barrier for holes is the channel's valence edge less the insulator's, and that for electrons is the insulator's conduction edge less the channel's. By our own rule, the glass's valence edge passes over one filled level for every 20 anions, which in oxides usually puts it 0.2 to 0.7 eV under the highest, and with nitrogen can put it further. Its conduction edge passes over up to as many empty levels that are spread over fewer than ten atoms.", "run_times": ["r²SCAN and HSE06 on the channel in our DFT code, 2 runs (3 to 12 atoms): 8 to 30 s each on 16 vCPUs (AMD EPYC, Intel Xeon).", "melt, quench and vibrations of the glass with PET-MAD, 6 runs (112 atoms): 2,034 to 2,403 s each on 4 vCPUs (AMD EPYC).", "r²SCAN relaxation of the glass in our DFT code, 6 runs (112 atoms): 150 to 847 s each on 16 vCPUs (AMD EPYC, Intel Xeon).", "levels of the glass in our DFT code, once with HSE06 and twice with dielectric-dependent PBE0, 6 runs (112 atoms): 226 to 433 s each on 16 vCPUs (AMD EPYC).", "melt and quench of the film with PET-MAD, 16 runs (138 atoms): 1,962 to 2,757 s each on 4 vCPUs (AMD EPYC).", "relaxation of the sheet on the film with PET-MAD and D3, 16 runs (174 atoms): 314 to 803 s each on 4 vCPUs (AMD EPYC, Intel Xeon).", "r²SCAN+rVV10 relaxation of the stack in our DFT code, 16 runs (174 atoms): 73 to 427 s each on 16 vCPUs (AMD EPYC, Intel Xeon)."]}